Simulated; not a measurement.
{"formula": "CsAgZrS3", "space_group": "P2_1/m", "property": "spin–orbit splittings at the band edges", "method": {"name": "r²SCAN with spin–orbit coupling", "program": "dft", "known_error": "In our tests on 11 semiconductors with no atom heavier than tellurium, r²SCAN's split-off energies were typically 5% under the measured ones (in Carrier and Wei, arXiv:cond-mat/0403409), while its gaps are usually too narrow, and its spin splittings have had only one test against measurement (Sakano et al., arXiv:1205.3005)."}, "notes": ["The bands, and so the gap, were made self-consistent with spin–orbit coupling, with no atom moved.", "The crystal has an inversion, which with time reversal keeps every level twofold, so no band's spins are split.", "Coordinates of k are in the reciprocal axes of the conventional cell.", "The remaining notes are on the crystal's structure and ground state.", "r²SCAN+rVV10 puts Cu's and Ag's filled d levels too high, so such a compound's gap is typically 0.6 to 1.1 eV too narrow, and can close."], "structure": {"cell": {"a": 8.736, "b": 3.873, "c": 9.875, "beta": 112.92}, "sites": [["Cs", "2e", 0.2464, 0.25, 0.2728], ["Ag", "2e", 0.0703, 0.25, 0.6083], ["Zr", "2e", 0.6859, 0.25, 0.1526], ["S", "2e", 0.1284, 0.25, 0.876], ["S", "2e", 0.5244, 0.25, 0.8671], ["S", "2e", 0.7503, 0.25, 0.4246]], "relaxed_in": "r²SCAN+rVV10", "starting_structure": "a calculated one from the Alexandria database"}, "values": {"r²SCAN_gap_without_the_coupling_eV": 1.1, "r²SCAN_gap_with_the_coupling_eV": 1.1, "valence_top_at": "Γ", "conduction_bottom_at": "zone-boundary point k = (0, 0, 0.5)", "valence_spin_splitting_meV": 0, "valence_spin_splitting_coefficient_α_eV_Å": 0, "conduction_spin_splitting_meV": 0, "conduction_spin_splitting_coefficient_α_eV_Å": 0}, "ground_state": {"method": "r²SCAN+rVV10", "program": "dft", "energy_above_hull_meV_per_atom": 0, "magnetic_order": "none"}, "notes_on_the_results": {"notes": ["Without the coupling, neither edge is a threefold level that lies clear of the other bands, so no split-off energy is given."]}, "run_times": {"this_property": ["r²SCAN single point, 2 runs (12 atoms): 12 s (36 k-points) and 39 s (120 k-points) on 4 vCPUs (Intel Xeon).", "r²SCAN single point with band energies (12 atoms, 36 k-points, bands at 86 k-points): 18 s on 16 vCPUs (Intel Xeon).", "r²SCAN single point with band energies, 2 runs (12 atoms, 36 k-points): 18 s (bands at 10 k-points) and 22 s (bands at 21 k-points) on 4 vCPUs (Intel Xeon).", "r²SCAN+SOC single point with band energies (12 atoms, 36 k-points, with a search for the band edges over many further k-points): 29 s on 16 vCPUs (Intel Xeon).", "Together these used 19 vCPU-minutes."]}}